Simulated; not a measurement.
{"formula": "BaHgS2", "space_group": "Pmc2_1", "property": "the band gap in LAK, TASK, mTASK or HLE17, semilocal stand-ins for a hybrid", "method": {"name": "a meta-GGA made for gaps, starting from the crystal as relaxed in r²SCAN+rVV10", "program": "VASP 6.6.1", "settings": {"functional": "LAK"}, "run_in": "LAK", "in_general": "Each meta-GGA is self-consistent on the ground state's structure and magnetic order, without spin–orbit coupling. In our tests against measured gaps, mean errors for s–p semiconductors and wide-gap insulators were: TASK +0.1 and −0.5 eV, mTASK +0.4 and +0.5, LAK −0.2 and −2.4, HLE17 −0.3 and −1.7, and r²SCAN −0.6 and −2.5. All were low for oxides with empty d shells, and TASK averaged −0.7 in oxides and fluorides. VASP gives the levels, and our own scripts find the band edges. Any check in GPAW calls Libxc through a wrapper of our own for LAK and HLE17, and makes some of its PAW files afresh."}, "structure": {"cell": {"a": 4.218, "b": 14.363, "c": 7.337}, "sites": [["Ba", "2a", 0, 0.1015, 0], ["Ba", "2a", 0, 0.3911, 0.3221], ["Hg", "2b", 0.5, 0.142, 0.5035], ["Hg", "2b", 0.5, 0.3523, 0.8395], ["S", "2a", 0, 0.2234, 0.6155], ["S", "2b", 0.5, 0.0159, 0.2745], ["S", "2b", 0.5, 0.262, 0.1067], ["S", "2b", 0.5, 0.4688, 0.6142]], "relaxed_in": "r²SCAN+rVV10", "starting_structure": "a measured one from the Crystallography Open Database"}, "values": {"band_gap_in_LAK_in_eV": 1.69, "excess_of_the_least_direct_gap_over_the_band_gap_in_LAK_in_eV": 0.05}, "notes_on_the_results": {"notes": ["Band gap in LAK, by VASP, on the structure that r²SCAN+rVV10 gave: 1.69 eV, indirect, from a point near k = (0.1, 0, 0) to the zone-boundary point k = (0, 0.5, 0). At their nearest, the two edges' k-points lie 0.26 Å⁻¹ apart. The least direct gap is 1.74 eV, at the zone-boundary point k = (0, 0.5, 0). Here k is in the reciprocal axes of the conventional cell.", "Band gap in r²SCAN+rVV10 itself, by our DFT code in the ground state: 1.44 eV, indirect, from a point near k = (0.05, 0, 0) to the zone-boundary point k = (0, 0.5, 0)."]}, "run_times": {"this_calculation": ["VASP, LAK ground state and band-edge search (16 atoms, 24 k-points): 23 min on 16 vCPUs (Intel Xeon)."]}}